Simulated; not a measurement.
{"material": "amorphous Zr₀.₉Hf₀.₁O₁.₇₁N₀.₁₉ on AlGaAs₂", "family": "amorphous insulators on silicon, germanium and other cubic channels", "design": {"channel": "AlGaAs2", "host": "Zr", "guest": "Hf", "share": 0.1, "nitrogen": 0.1}, "what": "one cell of amorphous Zr₀.₉Hf₀.₁O₁.₇₁N₀.₁₉", "formula": "Hf3Zr31N6O59", "method": "Quenched from the melt with the learned potential PET-MAD, which also gave the vibrations, and relaxed with its cell in r²SCAN (our DFT code). The gap with vibrations is from one snapshot, so its difference from the gap at rest is noisy. A gap is at Γ. It passes over one filled level for every 20 anions, and up to as many empty ones that are spread over fewer than ten atoms. The optical permittivity is from r²SCAN in VASP.", "check_against_measurements": {"summary": "This method failed its check, against internal photoemission from one group on 12 channels and photoemission from seven groups on silicon. Between channels, a change in the insulator's conduction edge over the channel's valence edge was 0.68 eV off (root mean square), where 0.5 was allowed and predicting no change gives 0.70. A change of insulator was 0.69 eV off for electrons, against 0.64, and 0.87 for holes, against 0.92. Without silica, both were about twice as far off as predicting no change. Against internal photoemission, the conduction edges of insulators other than silica lay 0.5 eV too low on silicon, on average, and 0.5 eV too high on germanium. Barriers for holes were 0.7 eV too high on average, and Al₂O₃'s and HfO₂'s on silicon 0.9 to 2.3 eV too high. Nine of the alloy channels weren't compared, SiGe among them. The channel's gap, which the barrier for electrons subtracts, is unchecked, as are the density, the permittivity and the bonds.", "properties": {}}, "caveats": ["By our own rule, a cell is partly crystallised if its cations' strongest Bragg peak is over half a perfect crystal's. Glassy ones have 0.15 to 0.4 of it, and some lie between.", "The hybrid's gaps of these glasses can miss those of real films by about 2 eV either way. Silica's is 9.9 eV against a measured 8.9 (Afanas'ev and Stesmans, 2000)."], "quench_ps": 14.4, "partly_crystallised": false, "density_g_cm3": 5.534, "optical_permittivity_zz": 4.737, "gap_ev": {"r2scan": 3.478, "hse06": 4.414, "dielectric_dependent_pbe0": 4.84, "dielectric_dependent_pbe0_with_vibrations": 4.722}, "cations": {"Hf": {"anions_around": 7.0, "median_bond_angstrom": 2.104}, "Zr": {"anions_around": 6.387, "median_bond_angstrom": 2.139}}, "largest_force_left_ev_angstrom": 0.049, "structure_from_learned_potential": {"lattice_angstrom": [[10.988, 0.0, 0.0], [0.0, 10.988, 0.0], [0.0, 0.0, 10.988]], "sites_fractional": [["Hf", 0.7547, 0.522, 0.4564], ["Zr", 0.2552, 0.3546, 0.3346], ["Hf", 0.9614, 0.3618, 0.3066], ["Zr", 0.4478, 0.9703, 0.0168], ["Zr", 0.2498, 0.8618, 0.2979], ["O", 0.4096, 0.7361, 0.3272], ["O", 0.4331, 0.7843, 0.0175], ["Zr", 0.7413, 0.6289, 0.2096], ["O", 0.4075, 0.0954, 0.5019], ["O", 0.0872, 0.623, 0.0258], ["O", 0.6278, 1.0, 0.0608], ["O", 0.1056, 0.2503, 0.2559], ["O", 0.1793, 0.2475, 0.4918], ["Zr", 0.4584, 0.0996, 0.3247], ["O", 0.5437, 0.9116, 0.845], ["O", 0.3063, 0.9636, 0.6983], ["O", 0.7821, 0.5169, 0.0477], ["O", 0.3028, 0.6934, 0.8104], ["Zr", 0.495, 0.314, 0.5884], ["O", 0.4269, 0.1082, 0.8904], ["O", 0.8755, 0.955, 0.2472], ["O", 0.3292, 0.5756, 0.0196], ["Zr", 0.2296, 0.7436, 0.979], ["O", 0.0996, 0.8207, 0.7117], ["Zr", 0.6511, 0.3878, 0.9813], ["N", 0.3548, 0.4071, 0.4935], ["Zr", 0.9408, 0.882, 0.0757], ["Zr", 0.6987, 0.7979, 0.5624], ["O", 0.2516, 0.8776, 0.4833], ["O", 0.3847, 0.245, 0.2434], ["O", 0.9746, 0.355, 0.8618], ["O", 0.0589, 0.8421, 0.9351], ["O", 0.923, 0.0704, 0.0547], ["O", 0.1064, 0.0808, 0.6593], ["N", 0.862, 0.3457, 0.4733], ["Zr", 0.0749, 0.6128, 0.2155], ["Zr", 0.951, 0.5036, 0.9674], ["O", 0.8124, 0.8215, 0.9509], ["O", 0.8725, 0.5257, 0.3104], ["O", 0.3432, 0.2328, 0.6935], ["Zr", 0.6507, 0.5519, 0.7168], ["O", 0.2474, 0.4146, 0.8085], ["O", 0.024, 0.0115, 0.4404], ["O", 0.4613, 0.3573, 0.9244], ["Zr", 0.1445, 0.9846, 0.8231], ["Zr", 0.2167, 0.3769, 0.6198], ["Zr", 0.7266, 0.2097, 0.4602], ["O", 0.2684, 0.9288, 0.9511], ["Zr", 0.9213, 0.8333, 0.3845], ["O", 0.3018, 0.6332, 0.558], ["O", 0.2388, 0.7223, 0.1694], ["Zr", 0.44, 0.6459, 0.1567], ["O", 0.1042, 0.9292, 0.1759], ["O", 0.4804, 0.4686, 0.7008], ["O", 0.6642, 0.3949, 0.579], ["O", 0.9449, 0.9986, 0.8064], ["O", 0.7847, 0.0509, 0.5016], ["Zr", 0.2586, 0.7814, 0.6444], ["Zr", 0.9266, 0.1783, 0.8878], ["O", 0.5528, 0.4985, 0.1], ["N", 0.768, 0.7289, 0.3958], ["N", 0.8808, 0.8507, 0.5969], ["O", 0.6333, 0.2773, 0.1359], ["O", 0.9421, 0.6193, 0.8268], ["O", 0.5564, 0.2748, 0.4084], ["Zr", 0.0379, 0.0795, 0.2652], ["Zr", 0.4331, 0.5876, 0.4392], ["Zr", 0.8886, 0.389, 0.6724], ["O", 0.4024, 0.9667, 0.2027], ["O", 0.7727, 0.2298, 0.971], ["O", 0.7403, 0.4233, 0.8159], ["O", 0.114, 0.4763, 0.3439], ["O", 0.9157, 0.7233, 0.1806], ["N", 0.3692, 0.497, 0.2695], ["O", 0.5667, 0.6047, 0.8797], ["O", 0.8687, 0.2017, 0.269], ["O", 0.5555, 0.9044, 0.589], ["O", 0.229, 0.0527, 0.3328], ["Zr", 0.5246, 0.3862, 0.2468], ["Zr", 0.9287, 0.0345, 0.6122], ["Hf", 0.2246, 0.0644, 0.5198], ["Zr", 0.6308, 0.7762, 0.9291], ["O", 0.0837, 0.7487, 0.3526], ["O", 0.0532, 0.4402, 0.6287], ["O", 0.5936, 0.6349, 0.5515], ["O", 0.1437, 0.1588, 0.8978], ["N", 0.6149, 0.5306, 0.3295], ["O", 1.0, 0.4461, 0.1385], ["Zr", 0.4887, 0.0271, 0.699], ["Zr", 0.3145, 0.2478, 0.8727], ["O", 0.6403, 0.0937, 0.3032], ["Zr", 0.7409, 0.1187, 0.1404], ["O", 0.8717, 0.2007, 0.7043], ["Zr", 0.9148, 0.7876, 0.7826], ["Zr", 0.3881, 0.5288, 0.8563], ["O", 0.6255, 0.7309, 0.1181], ["O", 0.5966, 0.164, 0.6384], ["O", 0.7143, 0.7386, 0.7508], ["O", 0.8201, 0.5631, 0.6227]]}, "structure_after_r2scan": {"lattice_angstrom": [[10.861, -0.316, 0.028], [-0.316, 10.915, -0.01], [0.028, -0.01, 11.125]], "sites_fractional": [["Hf", 0.7584, 0.5389, 0.4568], ["Zr", 0.2531, 0.3551, 0.333], ["Hf", 0.9597, 0.3632, 0.3098], ["Zr", 0.4427, 0.98, 0.0143], ["Zr", 0.252, 0.859, 0.3], ["O", 0.4051, 0.7402, 0.3317], ["O", 0.4369, 0.7921, 0.0213], ["Zr", 0.7357, 0.6089, 0.1905], ["O", 0.4132, 0.1045, 0.5051], ["O", 0.097, 0.6119, 0.0196], ["O", 0.6313, 0.9857, 0.0482], ["O", 0.1009, 0.2514, 0.2543], ["O", 0.1859, 0.2586, 0.4906], ["Zr", 0.4522, 0.1024, 0.3255], ["O", 0.5377, 0.9176, 0.8458], ["O", 0.2994, 0.9649, 0.7001], ["O", 0.782, 0.5006, 0.0445], ["O", 0.3089, 0.6981, 0.8093], ["Zr", 0.5071, 0.3092, 0.5844], ["O", 0.4206, 0.1172, 0.8898], ["O", 0.8931, 0.9409, 0.2569], ["O", 0.3374, 0.5789, 0.0184], ["Zr", 0.2351, 0.741, 0.9761], ["O", 0.1012, 0.8086, 0.7155], ["Zr", 0.6445, 0.3791, 0.9757], ["N", 0.3788, 0.4053, 0.4774], ["Zr", 0.943, 0.8772, 0.0802], ["Zr", 0.6951, 0.8167, 0.5643], ["O", 0.2433, 0.8775, 0.4869], ["O", 0.3809, 0.2457, 0.2479], ["O", 0.9788, 0.3525, 0.8623], ["O", 0.0575, 0.8388, 0.938], ["O", 0.915, 0.0673, 0.0564], ["O", 0.1065, 0.0799, 0.6634], ["N", 0.8585, 0.334, 0.4717], ["Zr", 0.0716, 0.6093, 0.2085], ["Zr", 0.9526, 0.4978, 0.9646], ["O", 0.8118, 0.827, 0.9518], ["O", 0.8706, 0.5262, 0.3092], ["O", 0.3314, 0.2439, 0.684], ["Zr", 0.6582, 0.5574, 0.7182], ["O", 0.2467, 0.4234, 0.8053], ["O", 0.0199, 0.0284, 0.4467], ["O", 0.4547, 0.3653, 0.929], ["Zr", 0.1445, 0.9802, 0.8228], ["Zr", 0.2334, 0.4082, 0.6165], ["Zr", 0.7404, 0.1802, 0.4166], ["O", 0.2704, 0.9276, 0.9479], ["Zr", 0.9322, 0.8334, 0.4054], ["O", 0.2927, 0.61, 0.5703], ["O", 0.2393, 0.7225, 0.1673], ["Zr", 0.4398, 0.65, 0.1598], ["O", 0.1145, 0.9349, 0.1725], ["O", 0.4798, 0.4663, 0.7027], ["O", 0.6669, 0.4131, 0.5815], ["O", 0.9445, 0.9943, 0.8065], ["O", 0.7613, 0.0333, 0.5148], ["Zr", 0.2578, 0.7774, 0.6412], ["Zr", 0.9299, 0.1753, 0.8887], ["O", 0.5665, 0.5014, 0.1097], ["N", 0.7745, 0.7338, 0.4095], ["N", 0.8878, 0.856, 0.6009], ["O", 0.6204, 0.2696, 0.1325], ["O", 0.9239, 0.6202, 0.8397], ["O", 0.576, 0.2639, 0.4032], ["Zr", 0.0463, 0.0739, 0.2674], ["Zr", 0.4396, 0.5885, 0.4406], ["Zr", 0.8815, 0.3826, 0.6615], ["O", 0.3974, 0.9719, 0.1985], ["O", 0.7697, 0.2276, 0.9686], ["O", 0.7334, 0.4184, 0.8132], ["O", 0.1141, 0.4784, 0.3427], ["O", 0.9148, 0.706, 0.1564], ["N", 0.3703, 0.4999, 0.2646], ["O", 0.5757, 0.6102, 0.883], ["O", 0.8588, 0.1949, 0.2669], ["O", 0.5342, 0.8955, 0.5946], ["O", 0.2341, 0.0541, 0.3406], ["Zr", 0.5239, 0.3874, 0.2504], ["Zr", 0.9254, 0.0427, 0.6171], ["Hf", 0.2261, 0.0783, 0.5264], ["Zr", 0.6289, 0.7914, 0.936], ["O", 0.0822, 0.747, 0.3455], ["O", 0.0561, 0.4266, 0.6272], ["O", 0.5941, 0.6436, 0.5571], ["O", 0.14, 0.1549, 0.8985], ["N", 0.6145, 0.5354, 0.3361], ["O", 0.9939, 0.4413, 0.1397], ["Zr", 0.4854, 0.0239, 0.7067], ["Zr", 0.3085, 0.254, 0.8614], ["O", 0.634, 0.0758, 0.2859], ["Zr", 0.7351, 0.1186, 0.1242], ["O", 0.8688, 0.1956, 0.7132], ["Zr", 0.9101, 0.7875, 0.7847], ["Zr", 0.3949, 0.5372, 0.8551], ["O", 0.6303, 0.7325, 0.1232], ["O", 0.5864, 0.1746, 0.6721], ["O", 0.7126, 0.7535, 0.7479], ["O", 0.8321, 0.5675, 0.6252]]}, "run_times": ["r²SCAN and HSE06 on the channel's crystal in our DFT code (8 atoms): 41 s on 16 vCPUs (AMD EPYC).", "melt, quench and vibrations of the glass with PET-MAD, 6 runs (99 atoms): 1,771 to 2,598 s each on 4 vCPUs (AMD EPYC).", "r²SCAN relaxation of the glass in our DFT code, 6 runs (99 atoms): 144 to 706 s each on 16 vCPUs (AMD EPYC, Intel Xeon).", "levels of the glass in our DFT code, once with HSE06 and twice with dielectric-dependent PBE0, 6 runs (99 atoms): 232 to 446 s each on 16 vCPUs (AMD EPYC, Intel Xeon).", "melt and quench of the insulator on the channel with PET-MAD, 10 runs (227 atoms): 997 to 1,255 s each on 16 vCPUs (AMD EPYC).", "r²SCAN relaxation of the stack in our DFT code, 10 runs (227 atoms): 171 to 513 s each on 16 vCPUs (AMD EPYC, Intel Xeon)."]}